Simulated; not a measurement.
{"formula": "CuAlS2", "space_group": "I-42d", "property": "relaxed structure and ground state", "method": {"name": "vdW-DF-cx", "program": "VASP 6.6.1", "in_general": "The crystal is relaxed with density functional theory in VASP, a plane-wave PAW code, using vdW-DF-cx, a nonlocal van der Waals functional, with spin. DFT starts from a learned potential's guess (PET-MAD or PET-OMat) where that lies near the starting structure, and from the starting structure too where the guess goes far. A few collinear magnetic orders are tried wherever a moment survives, and the relaxation keeps the starting symmetry unless such an order lowers it. All this is at 0 K, for perfectly ordered crystals, without zero-point energy, spin–orbit coupling or a Hubbard U. VASP gives the energies, forces and stresses, and our own optimiser moves the atoms and the cell, with the stress corrected for the finite cutoff."}, "values": {"volume_Å3_per_atom": 18.28, "density_g_per_cm3": 3.51, "formation_energy_eV_per_atom": -0.855, "band_gap_eV": 1.8, "least_direct_gap_eV": 1.8, "magnetic_order": "none"}, "structure": {"cell": {"a": 5.283, "c": 10.483}, "sites": [["Cu", "4a", 0, 0, 0], ["Al", "4b", 0, 0, 0.5], ["S", "8d", 0.2539, 0.25, 0.125]], "relaxed_in": "vdW-DF-cx", "starting_structure": "a measured one from the Crystallography Open Database", "before_relaxation": {"space_group": "I-42d", "cell": {"a": 5.334, "c": 10.444}, "sites": [["Cu", "4a", 0, 0, 0], ["Al", "4b", 0, 0, 0.5], ["S", "8d", 0.268, 0.25, 0.125]]}}, "measured": ["Measured at an unlisted temperature: a = 5.334 Å and c = 10.444 Å (Brandt et al., Solid State Communications, 1973; COD 9009930). The relaxed volume is 1.5% smaller. In the measured cell, the relaxed fractional coordinates put every atom within 0.08 Å of its measured place."], "notes_on_the_results": {"notes": ["Relaxed CuAlS₂: space group I-42d, 8 atoms in the primitive cell, 18.28 Å³ per atom, 3.51 g/cm³", "Neighbours: Cu has 4 S at 2.29 Å [CuS₄ tetrahedron]. Al has 4 S at 2.27 Å [AlS₄ tetrahedron]. S has 2 Al at 2.27 Å and 2 Cu at 2.29 Å. The shortest Cu–Cu distance is 3.72 Å, Cu–Al 3.72 Å and Al–Al 3.72 Å.", "Formation energy: −0.855 eV per atom, from fcc Cu (space group Fm-3m), fcc Al (space group Fm-3m) and orthorhombic S₈ (space group Fddd).", "Magnetism: no moments survive from a start with parallel spins.", "Band gap (vdW-DF-cx): 1.80 eV, direct, at Γ."]}, "run_times": {"this_calculation": ["VASP, vdW-DF-cx single point, 2 runs (8 atoms): 19 s (32 k-points, spin-polarised, light settings) and 27 s (147 k-points) on 16 vCPUs (Intel Xeon).", "The learned potential PET-OMat, finite-difference Hessian to precondition DFT's relaxation (8 atoms): 10 s on 4 vCPUs (AMD EPYC).", "VASP, vdW-DF-cx relaxation (8 atoms, 32 k-points, 3 steps): 50 s on 16 vCPUs (Intel Xeon).", "VASP, vdW-DF-cx single point with band energies (8 atoms, 75 k-points, bands at 72 k-points): 43 s on 16 vCPUs (Intel Xeon).", "Together these used 38 vCPU-minutes."]}}